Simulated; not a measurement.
{"formula": "Sr4Ir2Zn3", "space_group": "C2/m", "property": "Bader charges", "method": {"name": "r²SCAN, with Bader's analysis of the density", "program": "our DFT code", "known_error": "In our tests on over 100 crystals, our DFT code's and VASP's mean charges of an element differed by 0.01 e in the median, and by about 0.3 e at most, in perchlorates, where our DFT code's match a calculation with all the electrons."}, "notes": ["Sites are numbered by element in the order of the structure's list, and are given only where an element's atoms differ by 0.05 e or more.", "A Bader charge is not an oxidation state: in a salt it's usually smaller, and in an alloy it also counts how the atoms share the space.", "Our own script averages the atoms' charges, and gives any maximum of the density on a bond between two like atoms of a non-metal or metalloid to those atoms.", "Electrons between the atoms, as in an electride, count as an atom's unless the density has a maximum there.", "The values leave out spin–orbit coupling."], "structure": {"cell": {"a": 16.437, "b": 4.127, "c": 7.544, "beta": 109.28}, "sites": [["Sr", "4i", 0.2313, 0, 0.1857], ["Sr", "4i", 0.4279, 0, 0.6337], ["Ir", "4i", 0.4096, 0, 0.0479], ["Zn", "2a", 0, 0, 0], ["Zn", "4i", 0.097, 0, 0.7654]], "relaxed_in": "r²SCAN", "starting_structure": "a calculated one from the Alexandria database"}, "values": {"mean_charges_e": {"Sr": 1.11, "Ir": -1.65, "Zn": -0.38}, "charges_of_unlike_sites_e": {"Sr1": 1.02, "Sr2": 1.19, "Zn1": 0.02, "Zn2": -0.58}, "mean_basin_volumes_Å3": {"Sr": 26.0, "Ir": 31.0, "Zn": 25.1}}, "ground_state": {"method": "r²SCAN", "program": "our DFT code", "energy_above_hull_meV_per_atom": 54, "magnetic_order": "none"}, "run_times": {"this_property": ["Our DFT code, r²SCAN single point with Bader charges (9 atoms, 432 k-points): 19 s on 16 vCPUs (AMD EPYC)."]}}